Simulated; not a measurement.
{"conductor": "MoP (WC type)", "boundary": "(11-26) twin boundary", "disorientation_deg": 69, "series": ["The resistance of grain boundaries in MoP (WC type): twins by 180° on planes through [1-100]", "The resistance of the (11-26) twin boundary in WC type conductors"], "method": "Landauer transmission at zero bias between two semi-infinite perfect crystals, from plane-wave PAW DFT in our DFT code, in r²SCAN, PBEsol and LAK (the meta-GGA of Lebeda, Aschebrock and Kümmel), all on one structure. The junction's potential comes from a slab of 196 atoms, with about 15 Å or more of each crystal, k-points that span 57 Å or more, Fermi–Dirac occupations at 300 K and no search for lower electronic states. Each crystal's potential comes from a bulk run of its own. The plane waves fade out smoothly around 450 eV in r²SCAN, 300 eV in PBEsol and 570 eV in LAK. The conductance per area, G, is averaged over the electrons' energies at 300 K, with the atoms at rest, and is summed over 285 inequivalent k-points in r²SCAN, which the program refined. With G₁ and G₂ the perfect crystals' ballistic conductances, the specific resistance is 1/G − (1/G₁ + 1/G₂)/2, a formula that takes the arriving electrons' directions to be randomised. 1 fΩ m² is 10⁻¹⁵ Ω m². In r²SCAN, PBEsol and LAK we left out the program's second self-consistent run, at 300 K and on refined k-points.", "structure_found_by": "The clean boundary is flat, ordered and at 0 K. 1,549 trials on interatomic potentials, ranked by the learned potential PET-MAD, proposed its forms, at the crystal's own composition. r²SCAN relaxed the best in a periodic bicrystal, whose boundaries are about 13 Å apart, and this is the lowest that ended soundly, or the simplest that ties with it. It was then set between two perfect crystals at r²SCAN's lattice, which were held at the offset of that bicrystal's grains, and r²SCAN relaxed the 20 Å between them again, in a slab with about 7 Å or more of each.", "tests": "On 15 ordered grain boundaries in 11 conductors, 25 Å of each crystal in the slab changed the resistance by at most 0.5%. Relaxing a region about 10 Å thicker around each of those boundaries changed its resistance by at most 2%. As a second code, SIESTA with TBtrans repeated 200 of our smaller ordered boundaries in PBEsol, on the same structures and by the same formula. Of those, 95 had a guest, and 183 were drawn at random. It gave no result on 2 more. Our DFT code's whole resistance differed from SIESTA's by a median 1.3%, and by at most 20%.", "lab_check": "We found no usable measurement of the resistance of a boundary or fault in such a compound. On elemental metals' clean boundaries this method missed its lab check, as in earlier studies, since real polycrystals resisted up to several times as much.", "results": {"r²SCAN": {"specific_resistance_fOhm_m2": 1.69, "conductance_per_fOhm_m2": 0.3266, "perfect_crystal's_ballistic_conductance_per_fOhm_m2": 0.73, "percent_of_channels_reflected": 55.2, "program's_estimate_of_the_k_sum's_error_in_the_conductance_percent": 0.7}, "PBEsol": {"specific_resistance_fOhm_m2": 1.61, "conductance_per_fOhm_m2": 0.3384, "perfect_crystal's_ballistic_conductance_per_fOhm_m2": 0.746, "percent_of_channels_reflected": 54.6, "program's_estimate_of_the_k_sum's_error_in_the_conductance_percent": 0.7}, "LAK": {"specific_resistance_fOhm_m2": 1.78, "conductance_per_fOhm_m2": 0.3154, "perfect_crystal's_ballistic_conductance_per_fOhm_m2": 0.717, "percent_of_channels_reflected": 56.0, "program's_estimate_of_the_k_sum's_error_in_the_conductance_percent": 0.7}}, "range_across_methods_as_percent_of_their_mean": 9.6, "resistivity_that_one_such_boundary_across_a_line_every_10_nm_would_add_uOhm_cm": {"r²SCAN": 16.9, "PBEsol": 16.1, "LAK": 17.8}, "copper_calculated_likewise": {"boundary": "Σ5 (210)[001] symmetric tilt boundary", "specific_resistance_fOhm_m2": {"r²SCAN": 0.142, "PBEsol": 0.14, "LAK": 0.146}, "this_boundary's_over_that": {"r²SCAN": 12, "PBEsol": 12, "LAK": 12}}, "the_boundary": {"about": "In r²SCAN, for the clean boundary in the periodic bicrystal. A bond joins unlike atoms within 3.07 Å. An atom is disturbed if its neighbours lie, as a root mean square, over a tenth of the shortest bond from their places in either grain.", "lattice_constants_A": [3.235, 3.235, 3.181], "energy_J_m2": 1.972, "excess_volume_A3_per_A2": 0.39, "repeat's_area_A2": 57.2, "the_boundary's_plane_is": "no mirror or glide plane", "disturbed_atoms_per_nm2": 38.4, "net_bonds_missing_per_nm2": 10.5, "shortest_distances_A": {"bicrystal": {"Mo–Mo": 2.77, "Mo–P": 2.32, "P–P": 2.89}, "bulk": {"Mo–Mo": 3.18, "Mo–P": 2.45, "P–P": 3.18}}}, "its_electrons": {"method": "r²SCAN", "percent_reflected_at_0.15_eV_below_the_Fermi_level_at_it_and_0.15_eV_above": [56, 55, 52], "least_and_most_Bader_charge_e": {"between_the_crystals": {"P": [-0.88, -0.7], "Mo": [0.7, 0.83]}, "in_the_lower_crystal": {"P": -0.82, "Mo": 0.81}}}, "structure": {"repeat_in_the_plane_A": [[5.6036, 0.0, 0.0], [0.0, 10.2138, 0.0]], "lower_crystal": {"fills_the_heights_below_A": 3.724, "vectors_A": [[5.6036, 0.0, 0.0], [0.0, 10.2138, 0.0], [-2.8018, 1.5372, 0.5038]], "atoms_A": [["Mo", 0.089, 6.892, 6.495], ["P", -0.845, 7.933, 8.51]]}, "atoms_between_A": [["P", 1.959, 4.316, 3.97], ["Mo", 2.891, 9.42, 3.979], ["P", 4.757, 5.85, 4.475], ["Mo", 0.089, 0.739, 4.487], ["P", 1.955, 7.389, 4.989], ["Mo", 2.892, 2.277, 4.984], ["P", 4.756, 8.92, 5.493], ["Mo", 0.089, 3.815, 5.478], ["P", 1.959, 0.244, 6.0], ["Mo", 2.89, 5.358, 5.986], ["P", 4.76, 1.78, 6.497], ["Mo", 0.085, 6.882, 6.504], ["Mo", 2.89, 8.434, 6.996], ["P", 1.955, 3.324, 6.993], ["P", 4.752, 4.837, 7.484], ["Mo", 0.093, 9.954, 7.521], ["P", 1.955, 6.395, 8.017], ["Mo", 2.899, 1.291, 8.011], ["Mo", 0.082, 2.826, 8.497], ["P", 4.751, 7.923, 8.52], ["Mo", 2.904, 4.362, 8.999], ["P", 1.977, 9.482, 9.039], ["Mo", 0.043, 5.857, 9.514], ["P", 4.757, 0.77, 9.529], ["Mo", 2.896, 7.461, 10.004], ["P", 1.972, 2.342, 10.028], ["Mo", 0.104, 8.958, 10.568], ["P", 4.774, 3.798, 10.589], ["P", 1.868, 5.395, 10.97], ["Mo", 2.922, 0.305, 11.059], ["Mo", 0.14, 1.759, 11.452], ["P", 4.8, 6.944, 11.508], ["Mo", 2.895, 3.563, 12.015], ["P", 1.946, 8.563, 12.144], ["P", 4.781, 9.815, 12.683], ["Mo", -0.008, 4.827, 12.724], ["Mo", 2.872, 6.383, 12.812], ["P", 2.023, 1.587, 12.972], ["P", 0.779, 6.694, 14.015], ["Mo", 5.533, 1.276, 14.175], ["Mo", 2.81, 9.934, 14.263], ["P", 3.624, 4.708, 14.303], ["P", 0.856, 3.456, 14.843], ["Mo", 5.511, 8.67, 14.972], ["P", 3.606, 1.837, 15.478], ["Mo", 2.661, 6.866, 15.535], ["Mo", 5.483, 5.412, 15.928], ["P", 0.934, 0.288, 16.017], ["P", 3.632, 8.905, 16.397], ["Mo", 2.698, 3.851, 16.419], ["P", 0.83, 7.449, 16.959], ["Mo", 5.509, 2.354, 16.983], ["P", 3.649, 5.877, 17.458], ["Mo", 2.758, 0.75, 17.472], ["P", 0.825, 4.375, 17.948], ["Mo", 5.501, 9.469, 17.987], ["P", 3.654, 2.816, 18.467], ["Mo", 2.72, 7.933, 18.49], ["Mo", 5.506, 6.398, 18.976], ["P", 0.847, 1.288, 18.969], ["Mo", 2.709, 4.847, 19.466], ["P", 3.654, 9.944, 19.503], ["P", 0.847, 8.431, 19.994], ["Mo", 5.516, 3.327, 19.991], ["P", 3.646, 6.887, 20.49], ["Mo", 2.717, 1.775, 20.483], ["P", 0.843, 5.351, 20.987], ["Mo", 5.516, 0.251, 21.0], ["P", 3.65, 3.813, 21.494], ["Mo", 2.713, 8.922, 21.509], ["P", 0.847, 2.282, 21.998], ["Mo", 5.513, 7.384, 22.002], ["P", 3.648, 0.743, 22.512], ["Mo", 2.713, 5.846, 22.499], ["P", 0.843, 9.423, 23.016], ["Mo", 5.514, 4.313, 23.008]], "upper_crystal": {"fills_the_heights_above_A": 23.263, "vectors_A": [[-5.6036, 0.0, 0.0], [0.0, -10.2138, 0.0], [2.8018, -1.5372, 0.5038]], "atoms_A": [["Mo", 5.515, 3.322, 19.988], ["P", 6.449, 2.28, 22.004]]}}, "run_times": ["r²SCAN relaxation between two leads, in our DFT code (132 atoms): 650 s on 32 vCPUs (Intel Xeon).", "r²SCAN transmission in our DFT code (196 atoms): 135 s on one H100.", "PBEsol transmission in our DFT code (196 atoms): 154 s on one H100.", "LAK transmission in our DFT code (196 atoms): 179 s on one H100."]}